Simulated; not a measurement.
{"formula": "FeB", "space_group": "Pnma", "property": "relaxed structure and ground state", "method": {"name": "r²SCANh", "program": "dft", "in_general": "The crystal is relaxed with density functional theory in a plane-wave PAW code, using r²SCANh, a hybrid of r²SCAN with a tenth of exact exchange, with spin. DFT starts from a learned potential's guess (PET-MAD or PET-OMat) where that lies near the starting structure, and from the starting structure too where the guess goes far. A few collinear magnetic orders are tried wherever a moment survives, and the relaxation keeps the starting symmetry unless such an order lowers it. All this is at 0 K, for perfectly ordered crystals, without zero-point energy, spin–orbit coupling, a Hubbard U or long-range dispersion forces. Here r²SCAN relaxes each crystal first and searches its magnetic orders. r²SCANh then relaxes it again on a coarser k-mesh, and its energy is corrected to the usual mesh by the change that r²SCAN shows between the two. That leaves an error of about 2 meV per atom in an insulator, and up to 20 in a metal. Where both functionals give a crystal no moments and a gap of over 0.15 eV, and r²SCAN shows that the coarser mesh displaces its structure, that is corrected in the same way.", "caveats": ["In a magnetic alloy or element, r²SCANh has several states of the d orbitals, and one of lower symmetry may lie below this one. In our tests in HSE06 one did in four of eight such metals, by 0.04 to 0.21 eV per atom. Opposed spins can themselves lower the symmetry and reach such a state, so the difference between the two orders may be off by as much."]}, "notes": ["In a magnetic alloy or element, r²SCANh has several states of the d orbitals, and one of lower symmetry may lie below this one. In our tests in HSE06 one did in four of eight such metals, by 0.04 to 0.21 eV per atom. Opposed spins can themselves lower the symmetry and reach such a state, so the difference between the two orders may be off by as much.", "r²SCANh began from r²SCAN's result, and ran on a coarser k-mesh. Its energy is corrected to the usual mesh by the change that r²SCAN shows between the two, which in a metal leaves it uncertain by 5 to 20 meV per atom."], "values": {"volume_Å3_per_atom": 8.37, "density_g_per_cm3": 6.61, "formation_energy_eV_per_atom": -0.16, "band_gap_eV": 0.0, "magnetic_order": "ferromagnetic", "net_spin_moment_μB_per_formula_unit": 2.47, "largest_atomic_spin_moment_μB": 2.59}, "structure": {"cell": {"a": 5.52, "b": 2.931, "c": 4.141}, "sites": [["Fe", "4c", 0.1761, 0.25, 0.1201], ["B", "4c", 0.0342, 0.25, 0.6077]], "relaxed_in": "r²SCANh", "starting_structure": "a measured one from the Crystallography Open Database", "before_relaxation": {"space_group": "Pnma", "cell": {"a": 5.502, "b": 2.948, "c": 4.06}, "sites": [["Fe", "4c", 0.1771, 0.25, 0.1199], ["B", "4c", 0.0363, 0.25, 0.6141]]}}, "measured": ["Measured at 300 K: a = 5.502 Å, b = 2.948 Å and c = 4.060 Å (Bocarsly et al., Chemistry of Materials, 2019; COD 4003012). The relaxed volume is 1.7% larger. In the measured cell, the relaxed fractional coordinates put every atom within 0.03 Å of its measured place."], "notes_on_the_results": {"notes": ["Relaxed FeB: space group Pnma, 8 atoms in the primitive cell, 8.37 Å³ per atom, 6.61 g/cm³", "Neighbours: Fe has 7 B at 2.17 to 2.26 Å and 10 Fe at 2.63 to 2.96 Å. B has 2 B at 1.76 Å (113° apart) and 7 Fe at 2.17 to 2.26 Å.", "Formation energy: −0.160 eV per atom, from ferromagnetic bcc Fe (space group Im-3m) and α-rhombohedral B (space group R-3m).", "Magnetism: ferromagnetic, with a net moment of 2.47 μB per formula unit (μ₀M = 1.720 T). The moments within atomic spheres, whose radii are about 0.4 of each atom's shortest bond and so grow with it, are Fe 2.59, B −0.05 μB. r²SCAN searched the magnetic orders from 21 collinear starts, and its best with opposed spins was then relaxed in r²SCANh too. In r²SCANh that lies 3.0 meV per Fe above parallel spins, give or take 40 on these k-meshes, which is too little to rank them. In r²SCAN itself, the best order with opposed spins lies 10.5 meV per Fe below parallel spins.", "r²SCAN had relaxed the crystal to 8.13 Å³ per atom.", "Band gap (r²SCANh): none, so it is a metal."]}, "run_times": {"this_calculation": ["r²SCAN single point, 18 runs (8 atoms): from 4 s (144 k-points, spin-polarised) to 10 s (490 k-points, spin-polarised, light settings) on 4 vCPUs (AMD EPYC), summing to 2.2 min.", "r²SCAN single point, 18 runs (spin-polarised): from 4 s (16 atoms, 288 k-points, light settings) to 27 s (8 atoms, 1,296 k-points) on 16 vCPUs, summing to 3.1 min.", "r²SCAN relaxation, 4 runs (spin-polarised): from 5 s (8 atoms, 630 k-points, 8 steps) to 33 s (8 atoms, 1,296 k-points, 5 steps) on 16 vCPUs, summing to 67 s.", "r²SCANh single point, 6 runs (spin-polarised): from 98 s (8 atoms, 288 k-points) to 12 min (16 atoms, 144 k-points) on 16 vCPUs, summing to 29 min.", "r²SCANh relaxation, 2 runs (spin-polarised): 11 min (8 atoms, 288 k-points, 9 steps) and 35 min (16 atoms, 144 k-points, 6 steps) on 16 vCPUs.", "Together these used 21 vCPU-hours."]}}